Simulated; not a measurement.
{"formula": "CaY4S7", "space_group": "Cm", "property": "band gap under pressure", "method": {"name": "r²SCAN, from cells of slightly less and more volume with the shape and atoms relaxed, at 0 K", "program": "dft", "known_error": "In our tests of r²SCAN on nine mostly stiff crystals without moments, the gap's dE/d ln V was on average 1.0 eV from the measured one and its dE/dP 7 meV per GPa, though a soft crystal's error per GPa can be many times that."}, "notes": ["The remaining notes are on the crystal's structure and ground state.", "The gap in r²SCAN is typically 20 to 30% too narrow, by our tests."], "values": {"gap_slope_with_pressure_meV_per_GPa": -31.9, "gap_slope_with_log_volume_eV": 2.34, "least_direct_gap_slope_with_log_volume_eV": 1.14, "hydrostatic_bulk_modulus_GPa": 73.1}, "structure": {"cell": {"a": 12.869, "b": 3.837, "c": 11.657, "beta": 104.87}, "sites": [["Ca", "2a", 0, 0, 0], ["Y", "2a", 0.1199, 0, 0.4189], ["Y", "2a", 0.2278, 0, 0.8439], ["Y", "2a", 0.4252, 0, 0.6193], ["Y", "2a", 0.8138, 0, 0.2283], ["S", "2a", 0.0755, 0, 0.632], ["S", "2a", 0.1613, 0, 0.2073], ["S", "2a", 0.3682, 0, 0.0683], ["S", "2a", 0.4616, 0, 0.3711], ["S", "2a", 0.6067, 0, 0.9023], ["S", "2a", 0.7786, 0, 0.4724], ["S", "2a", 0.8505, 0, 0.7697]], "relaxed_in": "r²SCAN", "starting_structure": "a calculated one from the Alexandria database"}, "ground_state": {"method": "r²SCAN", "program": "dft", "energy_above_hull_meV_per_atom": 27, "band_gap_eV": 1.44, "magnetic_order": "none"}, "notes_on_the_results": {"notes": ["With 2% less and more volume (steps of 0.02 in ln V), and the shape and atoms relaxed, the pressure changes by +1.53 and −1.40 GPa, which is a bulk modulus of 73.1 GPa. Each 1% of volume changes a by 0.35%, b by 0.28% and c by 0.31%, and the angles too.", "The r²SCAN gap changes by −48 meV when squeezed and by +45 meV when stretched, so dE/d ln V is 2.34 eV and dE/dP is −31.9 meV per GPa.", "The least direct gap changes by −24 meV when squeezed and by +22 meV when stretched, so its dE/d ln V is 1.14 eV and its dE/dP is −15.6 meV per GPa."]}, "run_times": {"this_property": ["r²SCAN relaxation in a fixed cell, 7 runs (12 atoms, 150 k-points): from 19 s (4 steps) to 29 s (6 steps) on 16 vCPUs, summing to 2.8 min.", "r²SCAN single point with band energies, 3 runs (12 atoms, 36 k-points, bands at 38 k-points): 19 to 21 s each on 4 vCPUs (AMD EPYC), summing to 60 s.", "Together these used 48 vCPU-minutes."]}}